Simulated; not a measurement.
{"formula": "Sr3ScRhO6", "space_group": "R-3c", "property": "core-level binding energy in X-ray photoemission", "of": {"line": "Sc 2p3/2"}, "method": {"name": "HSE06 without the valence electrons' spin–orbit coupling, with a core electron taken out of one atom in a supercell of 44 atoms, and the valence electrons relaxed (ΔSCF)", "program": "dft", "known_error": "In our tests without moments, this calculation in HSE06 missed 25 measured lines of B to Ti by 0.45 eV on average, mostly on the low side."}, "notes": ["The hole leaves the supercell charged. The DFT code adds 0.55 eV for its periodic images, with the electrons' permittivity of 4.1 to 5.2 that it gives in r²SCAN.", "Counted from the valence band's top, an energy tells as much of that top as of the atom's charge, and a spectrum that is counted from the Fermi level would lie higher.", "The energies are the calculation's own, with no measured line to set their scale. In the supercell, the DFT code's search for a lower state of the electrons was off. Satellites, vibrations and surfaces are left out.", "The remaining notes are on the crystal's structure and ground state.", "In our tests on compounds of Rh, Ir, Pd, Pt or Au with oxygen or a halogen, the gap in r²SCAN was typically 30 to 50% narrower than HSE06's, which may itself be too wide."], "structure": {"cell": {"a": 9.681, "c": 11.036}, "sites": [["Sr", "18e", 0.3695, 0, 0.25], ["Sc", "6a", 0, 0, 0.25], ["Rh", "6b", 0, 0, 0], ["O", "36f", 0.0206, 0.1733, 0.381]], "relaxed_in": "r²SCAN", "starting_structure": "a calculated one from the Materials Project"}, "values": {"binding_energy_from_the_valence_band_top_eV": 398.62, "counted_from": "the valence band's top"}, "ground_state": {"method": "r²SCAN", "program": "dft", "energy_above_hull_meV_per_atom": 0, "magnetic_order": "none"}, "notes_on_the_results": {"notes": ["The same calculation in plain r²SCAN gives 401.65 eV. Part of that difference is the core's own, and alike in all of the element's crystals."]}, "run_times": {"this_property": ["HSE06 single point (22 atoms, 18 k-points): 17 s on 16 vCPUs (AMD EPYC).", "r²SCAN DFPT permittivity and Born charges with their ground state (22 atoms, 80 k-points, 80-point k-mesh for the density and further k-points of its own for the field's response): 12 s on 16 vCPUs (AMD EPYC).", "pydefect, image-charge correction: 1 s on 4 vCPUs (Intel Xeon).", "HSE06 ΔSCF core-level binding energy from a ground state and a spin-polarised core-hole run (44 atoms, 9 k-points): 6.0 min on 16 vCPUs (AMD EPYC).", "r²SCAN single point (22 atoms, 18 k-points): 4 s on 4 vCPUs (AMD EPYC).", "r²SCAN ΔSCF core-level binding energy from a ground state and a spin-polarised core-hole run (44 atoms, 9 k-points): 42 s on 16 vCPUs (AMD EPYC).", "Together these used 1.9 vCPU-hours."]}}